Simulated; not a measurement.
{"series": "Wet etching of SiF₃–OSi(OH)₃, with 1 further water molecule", "what_changes": "the etchant", "about": "These values are gathered from the members' own records, and the series may have further members that aren't given here. A pair of members is compared in the methods that have both. The methods disagree on it if two put it in opposite orders, each by more than any stated margin, and it's otherwise too close to tell if one is within that margin. Signs are counted likewise. A percentage is null where the mean size is within the margin. Agreement between methods doesn't show that they're right.", "quantities": [{"quantity": "the free-energy barrier at 25 °C, in kJ/mol, as the largest rise from the separate reactants, their complex or an intermediate", "methods_and_checks": ["Each cluster is a free molecule, whose name gives the bond that breaks after a dash, or as atoms 1 and 2 of its SMILES, and one step's rate isn't a film's etch rate. The functionals' values are def2-TZVPD single points by PySCF 2.15.1, in SMD water unless another continuum is named, on B3LYP-D4's structures, which a learned potential proposed, and with B3LYP-D4's vibrations. Any CCSD(T) is Psi4 1.11's DLPNO, with MP2's correction to the basis limit and ωB97M-V's solvation. The separate reactants are the cluster alone, and the etchant with its waters, each at 1 mol/L but for water, which is pure. Every method's barrier is along the path whose top is the lowest found by ωB97M-V, though it may start from a minimum beside that path, and every method's highest free energy is on that same path, which needn't be the lowest by the other methods. These calculations missed their check against measurements. ωB97M-V's barriers are 13 kJ/mol (17%) off on average for molecules in water, and order 49 of 53 clearly different pairs rightly, but its differences are about as far off as the measured ones are large. Against films' etch rates it's 27 kJ/mol (30%) off for Si, Ge and their compounds, and 44 (54%) too low for metals' oxides. It orders only 24 of 35 clear pairs of films rightly, and wrongly makes nitride faster than silica in dilute HF, and Ge slower than Si in H₂O₂.", {"for": ["OH⁻", "H₃O⁺ (hydrolysis)", "F⁻", "HF₂⁻"], "about": "The continuum alone hydrates a small ion too weakly, so with few waters the separate reactants lie too high, by tens of kJ/mol where there are none, and the levels above them are too low. The barrier can still be much higher, with so little water to carry a proton or hydrate the group that leaves."}, {"for": ["OH⁻", "H₃O⁺ (hydrolysis)"], "about": "Water's own path also runs in such a bath, so a barrier above water's doesn't mean that this etchant slows the step."}], "members": [{"member": "water", "note": "Associative. Its record lists a doubt.", "ωB97M-V": 49.4, "PBE0-D3(BJ)": 49.9, "r²SCAN-D4": 41.3, "LC-ωPBE-D3(BJ)": 48.9, "CCSD(T)": 62.9, "ωB97M-V in C-PCM": 58.7}, {"member": "OH⁻", "note": "Associative.", "ωB97M-V": 88.6, "PBE0-D3(BJ)": 88.4, "r²SCAN-D4": 81.8, "LC-ωPBE-D3(BJ)": 86.8, "CCSD(T)": 97.7, "ωB97M-V in C-PCM": 88.9}, {"member": "H₃O⁺ (hydrolysis)", "note": "Associative. Its record lists a doubt.", "ωB97M-V": 103.4, "PBE0-D3(BJ)": 106.5, "r²SCAN-D4": 101.5, "LC-ωPBE-D3(BJ)": 103.6, "CCSD(T)": 111.2}, {"member": "HF", "note": "Associative. Its record lists a doubt.", "ωB97M-V": 36.9, "PBE0-D3(BJ)": 40.6, "r²SCAN-D4": 33.8, "LC-ωPBE-D3(BJ)": 43.5, "CCSD(T)": 43.2, "ωB97M-V in C-PCM": 42.4}, {"member": "F⁻", "note": "Associative.", "ωB97M-V": 70.4, "PBE0-D3(BJ)": 71.7, "r²SCAN-D4": 64.3, "LC-ωPBE-D3(BJ)": 68.8, "CCSD(T)": 81.0, "ωB97M-V in C-PCM": 70.4}, {"member": "HF₂⁻", "note": "Associative.", "ωB97M-V": 32.4, "PBE0-D3(BJ)": 44.1, "r²SCAN-D4": 34.0, "LC-ωPBE-D3(BJ)": 36.1, "CCSD(T)": 41.3, "ωB97M-V in C-PCM": 45.4}, {"member": "H₃PO₄", "note": "Associative.", "ωB97M-V": 45.9, "PBE0-D3(BJ)": 45.8, "r²SCAN-D4": 43.5, "LC-ωPBE-D3(BJ)": 44.7, "ωB97M-V in C-PCM": 47.3}]}, {"quantity": "the path's highest free energy above the separate reactants at 25 °C, in kJ/mol", "methods_and_checks": ["Each cluster is a free molecule, whose name gives the bond that breaks after a dash, or as atoms 1 and 2 of its SMILES, and one step's rate isn't a film's etch rate. The functionals' values are def2-TZVPD single points by PySCF 2.15.1, in SMD water unless another continuum is named, on B3LYP-D4's structures, which a learned potential proposed, and with B3LYP-D4's vibrations. Any CCSD(T) is Psi4 1.11's DLPNO, with MP2's correction to the basis limit and ωB97M-V's solvation. The separate reactants are the cluster alone, and the etchant with its waters, each at 1 mol/L but for water, which is pure. Every method's barrier is along the path whose top is the lowest found by ωB97M-V, though it may start from a minimum beside that path, and every method's highest free energy is on that same path, which needn't be the lowest by the other methods. These calculations missed their check against measurements. ωB97M-V's barriers are 13 kJ/mol (17%) off on average for molecules in water, and order 49 of 53 clearly different pairs rightly, but its differences are about as far off as the measured ones are large. Against films' etch rates it's 27 kJ/mol (30%) off for Si, Ge and their compounds, and 44 (54%) too low for metals' oxides. It orders only 24 of 35 clear pairs of films rightly, and wrongly makes nitride faster than silica in dilute HF, and Ge slower than Si in H₂O₂.", {"for": ["OH⁻", "H₃O⁺ (hydrolysis)", "F⁻", "HF₂⁻"], "about": "The continuum alone hydrates a small ion too weakly, so with few waters the separate reactants lie too high, by tens of kJ/mol where there are none, and the levels above them are too low. The barrier can still be much higher, with so little water to carry a proton or hydrate the group that leaves."}, {"for": ["OH⁻", "H₃O⁺ (hydrolysis)"], "about": "Water's own path also runs in such a bath, so a barrier above water's doesn't mean that this etchant slows the step."}], "members": [{"member": "water", "ωB97M-V": 49.4, "PBE0-D3(BJ)": 49.9, "r²SCAN-D4": 41.3, "LC-ωPBE-D3(BJ)": 48.9, "CCSD(T)": 62.9, "ωB97M-V in C-PCM": 58.7}, {"member": "OH⁻", "ωB97M-V": -26.5, "PBE0-D3(BJ)": -20.7, "r²SCAN-D4": -31.5, "LC-ωPBE-D3(BJ)": -25.8, "CCSD(T)": -11.0, "ωB97M-V in C-PCM": -44.2}, {"member": "H₃O⁺ (hydrolysis)", "ωB97M-V": 103.4, "PBE0-D3(BJ)": 106.5, "r²SCAN-D4": 101.5, "LC-ωPBE-D3(BJ)": 103.6, "CCSD(T)": 111.2}, {"member": "HF", "ωB97M-V": 36.9, "PBE0-D3(BJ)": 40.6, "r²SCAN-D4": 33.8, "LC-ωPBE-D3(BJ)": 43.5, "CCSD(T)": 43.2, "ωB97M-V in C-PCM": 42.4}, {"member": "F⁻", "ωB97M-V": -6.4, "PBE0-D3(BJ)": 0.5, "r²SCAN-D4": -14.5, "LC-ωPBE-D3(BJ)": -0.6, "CCSD(T)": 5.4, "ωB97M-V in C-PCM": -6.9}, {"member": "HF₂⁻", "ωB97M-V": 4.8, "PBE0-D3(BJ)": 18.4, "r²SCAN-D4": 0.1, "LC-ωPBE-D3(BJ)": 14.9, "CCSD(T)": 14.7, "ωB97M-V in C-PCM": 17.6}, {"member": "H₃PO₄", "ωB97M-V": 45.9, "PBE0-D3(BJ)": 45.8, "r²SCAN-D4": 41.4, "LC-ωPBE-D3(BJ)": 44.7, "ωB97M-V in C-PCM": 47.3}]}, {"quantity": "the free energy of the whole reaction with the neutral reagent, between separate molecules with no explicit water at 25 °C, in kJ/mol", "methods_and_checks": ["Each cluster is a free molecule, whose name gives the bond that breaks after a dash, or as atoms 1 and 2 of its SMILES, and one step's rate isn't a film's etch rate. The functionals' values are def2-TZVPD single points by PySCF 2.15.1, in SMD water unless another continuum is named, on B3LYP-D4's structures, which a learned potential proposed, and with B3LYP-D4's vibrations. Any CCSD(T) is Psi4 1.11's DLPNO, with MP2's correction to the basis limit and ωB97M-V's solvation. The separate reactants are the cluster alone, and the etchant with its waters, each at 1 mol/L but for water, which is pure.", "Against eight measured equilibria, ωB97M-V's net reactions are 28 kJ/mol (109%) too favourable for the four in which HF replaces a borate's OH, and 6 (47%) off on average for the rest.", {"for": ["HF"], "about": "Against the NBS tables (Wagman et al., J. Phys. Chem. Ref. Data 11, Suppl. 2, 1982), ωB97M-V in SMD hydrates a lone HF 14 kJ/mol (43%) too weakly, and a water 4 kJ/mol (16%) too strongly, which by itself makes the side with HF too high."}], "members": [{"member": "water", "ωB97M-V": -0.7, "PBE0-D3(BJ)": -0.2, "r²SCAN-D4": -0.9, "LC-ωPBE-D3(BJ)": 1.0, "CCSD(T)": 1.4, "ωB97M-V in C-PCM": 0.6}, {"member": "HF", "ωB97M-V": -12.5, "PBE0-D3(BJ)": -11.0, "r²SCAN-D4": -15.7, "LC-ωPBE-D3(BJ)": -8.5, "CCSD(T)": -12.9, "ωB97M-V in C-PCM": -8.7}, {"member": "H₃PO₄", "ωB97M-V": 23.7, "PBE0-D3(BJ)": 23.8, "r²SCAN-D4": 23.9, "LC-ωPBE-D3(BJ)": 24.0, "CCSD(T)": 24.0, "ωB97M-V in C-PCM": 25.8}], "agreement": {"margin": 4.0, "all methods": {"on_each_member's_sign": {"agree": 2, "disagree": 0, "too_close_to_tell": 1}, "on_each_pair's_order": {"agree": 3, "disagree": 0}}, "PBE0-D3(BJ) against ωB97M-V": {"on_each_member's_sign": {"agree": 2, "disagree": 0, "too_close_to_tell": 1}, "on_each_pair's_order": {"agree": 3, "disagree": 0}, "mean_difference": 0.7, "mean_absolute_difference_as_percent_of_the_mean_size": 5.7, "mean_absolute_difference_in_changes_between_members_as_percent_of_their_mean_size": 3.9}, "r²SCAN-D4 against ωB97M-V": {"on_each_member's_sign": {"agree": 2, "disagree": 0, "too_close_to_tell": 1}, "on_each_pair's_order": {"agree": 3, "disagree": 0}, "mean_difference": -1.07, "mean_absolute_difference_as_percent_of_the_mean_size": 9.8, "mean_absolute_difference_in_changes_between_members_as_percent_of_their_mean_size": 9.4}, "LC-ωPBE-D3(BJ) against ωB97M-V": {"on_each_member's_sign": {"agree": 2, "disagree": 0, "too_close_to_tell": 1}, "on_each_pair's_order": {"agree": 3, "disagree": 0}, "mean_difference": 2.0, "mean_absolute_difference_as_percent_of_the_mean_size": 16.3, "mean_absolute_difference_in_changes_between_members_as_percent_of_their_mean_size": 10.2}, "CCSD(T) against ωB97M-V": {"on_each_member's_sign": {"agree": 2, "disagree": 0, "too_close_to_tell": 1}, "on_each_pair's_order": {"agree": 3, "disagree": 0}, "mean_difference": 0.667, "mean_absolute_difference_as_percent_of_the_mean_size": 7.6, "mean_absolute_difference_in_changes_between_members_as_percent_of_their_mean_size": 6.9}, "ωB97M-V in C-PCM against ωB97M-V": {"on_each_member's_sign": {"agree": 2, "disagree": 0, "too_close_to_tell": 1}, "on_each_pair's_order": {"agree": 3, "disagree": 0}, "mean_difference": 2.4, "mean_absolute_difference_as_percent_of_the_mean_size": 19.5, "mean_absolute_difference_in_changes_between_members_as_percent_of_their_mean_size": 6.9}}}]}